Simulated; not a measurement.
{"formula": "Sr2GeO4", "space_group": "P2_1/c", "property": "point defect", "of": {"defect": "interstitial Ge"}, "method": {"name": "r²SCAN supercell at one k-point, searched from several starting structures in PBEsol, corrected for its size, and set against HSE06's band edges, with the energies of the states that are stable or nearly so from a larger supercell of 252 atoms", "program": "VASP 6.6.1, with our DFT code for the band edges and the permittivity, and pydefect 0.10.1 for the correction", "known_error": "This sort of defect wasn't checked systematically, but donors' levels deeper than 0.1 eV were 0.4 eV from measured ones on average, and anion vacancies' 0.6 eV; formation energies were 0.5 eV off for Schottky and Frenkel pairs, nearly all in halides, and a like calculation of neutral oxygen vacancies was 0.8 eV off; those tests had no larger supercell."}, "notes": ["Charges from +4 to −2 were calculated, in a supercell of 112 atoms whose images lie 12.3 Å apart. There, at one mean-value k-point, away from Γ, VASP relaxed 98 defect structures with PBEsol, and then, with r²SCAN, the best at each charge that the defect held. A relaxation stops, often at its first step in the second functional, once it is predicted to gain under 4 meV more in the first or 8 meV in the second, and that gain is counted. One that runs out of steps may have up to 50 meV left. The size correction (after Kumagai and Oba) uses a static permittivity of 11.3 to 13.6 by axis.", "The remaining notes are on the crystal's structure and ground state.", "The gap in r²SCAN is typically 20 to 30% too narrow, by our tests."], "caution": "Some of these results are doubtful; see the notes after them.", "structure": {"cell": {"a": 5.843, "b": 7.218, "c": 11.095, "beta": 116.92}, "sites": [["Sr", "4e", 0.0193, 0.0028, 0.3002], ["Sr", "4e", 0.2994, 0.6535, 0.571], ["Ge", "4e", 0.347, 0.217, 0.5821], ["O", "4e", 0.1437, 0.1693, 0.1379], ["O", "4e", 0.2653, 0.1709, 0.9253], ["O", "4e", 0.2754, 0.5176, 0.061], ["O", "4e", 0.3268, 0.7472, 0.3081]], "relaxed_in": "r²SCAN", "starting_structure": "a calculated one from the Materials Project"}, "values": {"host_band_gap_eV": 5.52, "stable_charges": [4, 2, 0, -2], "further_charges_may_be_stable": true, "transition_levels": [{"charges": "+4/+2", "above_valence_band_eV": 2.42, "below_conduction_band_eV": 3.1}, {"charges": "+2/0", "above_valence_band_eV": 3.35, "below_conduction_band_eV": 2.17}, {"charges": "0/-2", "above_valence_band_eV": 4.45, "below_conduction_band_eV": 1.07}], "formation_energy_with_fermi_level_at_valence_band_top_eV": {"+4": -7.0, "+3": -4.11, "+2": -2.16, "+1": 1.79, "0": 4.54, "-1": 9.06, "-2": 13.43}, "formation_energy_with_fermi_level_in_mid_gap_eV": 3.36, "growth_for_these_energies": {"favours_the_defect": "most", "chemical_potentials_from_elements_at_0_K_eV": {"Ge": 0.0}, "in_equilibrium_with": ["elemental Ge"]}, "opposite_growth": {"chemical_potentials_from_elements_at_0_K_eV": {"Ge": -5.12}, "in_equilibrium_with": ["O₂ gas at 1000 K and 1 bar", "solid SrO from the Materials Project"], "adds_to_formation_energy_eV": 5.12}, "capture_of_a_carrier": {"charge_before": 3, "captures": "hole", "zero_phonon_line_eV": 2.89, "relaxation_energy_eV": 2.31, "mean_phonon_energy_meV": 43, "huang_rhys_factor": 53.3, "classical_barrier_to_nonradiative_capture_eV": 0.04, "emission_peak_if_radiative_eV": null, "emission_width_at_300_K_eV": null}}, "ground_state": {"method": "r²SCAN", "program": "our DFT code", "energy_above_hull_meV_per_atom": 0, "magnetic_order": "none"}, "notes_on_the_results": {"notes": ["Aligned by the mean electrostatic potential, HSE06's valence-band top lies 0.80 eV below r²SCAN's, and its conduction-band bottom 0.21 eV above r²SCAN's, whose gap is 4.51 eV with the supercell's settings. Unless it is said below, a deep level stays put while those edges move, so its depth changes by that edge's shift.", "With r²SCAN, VASP also relaxed the states that are stable or nearly so in a larger supercell, of 252 atoms whose images lie 15.6 Å apart, and corrected them likewise. That changed their energies by +0.21 eV at +4, +0.13 eV at +3, −0.08 eV at +2, −0.13 eV at +1, −0.06 eV at 0, −0.04 eV at −1 and −0.10 eV at −2. The results include those changes, while the structures, the relaxation that follows a capture and any other state's energy are the first cell's. Counting from the valence-band top, the first cell alone gave (+4/+2) at 2.57 eV; (+2/0) at 3.34 eV; (0/−2) at 4.47 eV. A still larger cell might move (+4/+2) by up to as much again, either way.", "The level (+4/+2) takes more than one electron at once (negative U), and there the charge +3 lies 0.47 eV higher. The level (+2/0) takes more than one electron at once (negative U), and there the charge +1 lies 0.60 eV higher. The level (0/−2) takes more than one electron at once, but there the charge −1 lies 0.08 eV higher, so near that a negative U isn't shown.", "At a charge of +2, it has 3 O at 1.90 to 1.95 Å, and one Sr atom has moved 1.0 Å away from it. At a charge of +4, it has 5 O at 1.80 to 1.91 Å, and 2 O atoms have moved 0.9 to 1.1 Å towards it. At a charge of 0, it has 2 O at 1.78 to 1.99 Å, and one O atom has moved 1.3 Å off its site. At a charge of −2, it has 1 O at 1.94 Å and 1 Ge at 2.24 Å, and one O atom has moved 1.4 Å away from it.", "At a charge of +3 the defect can capture a hole from the valence-band top, which frees 2.89 eV. The atoms then move, by 5.1 amu^½ Å in mass-weighted distance, and give 2.31 eV to phonons, so the emission peaks at 0.58 eV. Of that relaxation, 0.36 eV is the correction for the cell's size, mostly for the ions' polarisation beyond it. The motion and its forces are only those within the cell. By the forces that set off that motion, the phonons' mean energy is 43 meV, and so the Huang–Rhys factor is 53. That makes the band 0.75 eV wide at half its height in the cold, and 0.90 eV at 300 K. The two states' parabolas cross 0.04 eV up, which is the classical barrier to capture without light. Any error in HSE06's gap passes into these energies. This capture is at the level (+4/+3), 2.89 eV above the valence-band top and 2.62 eV below the conduction-band bottom. That isn't among the levels above, since the state at a charge of +3 misses being stable by 0.47 eV where it comes nearest. In that state, with one unpaired electron and 74% of the atoms' spin on one Ge and two O, it has 4 O at 1.86 to 1.96 Å, and one O atom has moved 1.0 Å towards it. Stiff modes rule the phonons' mean energy, so the Huang–Rhys factor is a lower bound. By these energies so much of what the capture frees goes to phonons that it would hardly give light, so its peak and width are only for information. The hole is taken from its band's edge, though by this method it first traps itself in this crystal, by 1.14 eV, which would lower the zero-phonon line by as much. In our tests in GaN, this method's emission peaks were 0.15 to 0.9 eV too low.", "O₂ is taken as no richer than at 1000 K and 1 bar, and all else is at 0 K. With the Fermi level less than 1.75 eV above the valence-band top its energy is below zero, so it would form until it had pushed the Fermi level back.", "The size correction reaches 2.4 eV in the first supercell, so the energy at a charge of +4 is less sure. Each charge's spin was chosen at a k-point that splits degenerate levels, and in PBEsol unless another came close there, so a higher one may be the true one. Only its likeliest places were calculated, so a lower one may have been missed. Only the nearest neighbours are listed, so longer bonds may be left out. HSE06 often makes so wide a gap too narrow, by a few tenths of an eV or, in the widest, by over 2 eV, so levels may lie further from one edge or both than is given, and one just inside the true gap may be missed. The edges' error also passes into the formation energies of charged states, and of those with a shallow or localised carrier.", "Another form of this crystal is 1 meV per atom lower, so this one may be unstable to a distortion that this supercell can't hold."]}, "run_times": {"this_property": ["Our DFT code, r²SCAN single point (28 atoms, 24 k-points): 16 s on 4 vCPUs (AMD EPYC).", "Our DFT code, HSE06 single point with band energies (28 atoms, 18 k-points, bands at 7 k-points): 3.9 min on 16 vCPUs (AMD EPYC).", "Our DFT code, r²SCAN single point with band energies (28 atoms, 48 k-points, bands at 4 k-points): 10 s on 16 vCPUs (AMD EPYC).", "Our DFT code, r²SCAN DFPT Γ-point phonons, permittivity and Born charges with their ground state (28 atoms, 24 k-points, further k-points of its own for the field's response): 3.1 min on 4 vCPUs (Intel Xeon 6975P-C).", "pydefect, finite-size charge corrections, 91 runs: 2 to 5 s each on 4 vCPUs, summing to 3.7 min.", "Its runs, timed or not, include those on the perfect crystal, and any on an element, but not those behind its hull of competing phases."]}}